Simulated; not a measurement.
{"formula": "Ti4Rh4Pt5", "space_group": "I4/m", "property": "electric field gradients and quadrupole couplings", "method": {"name": "r²SCAN", "program": "dft", "known_error": "These runs use's own PAW data, which differ from the ground state's."}, "notes": ["The gradients are for atoms at rest. Vzz is the tensor's principal value of largest size. A coupling is the size of eQVzz/h, for the isotope's tabulated quadrupole moment Q (Stone, IAEA, INDC(NDS)-0833, 2021). A site's number counts its element's sites in the structure's order.", "Spin–orbit coupling is left out, which can move the gradients at and beside Pt. In our tests it moved some heavy elements' by next to nothing, and Bi's in Bi₂Se₃ by over half."], "caution": "Some of these results are doubtful; see the notes after them.", "values": {"sites": {"Ti": {"Vzz_1e21_V_per_m2": -0.89, "asymmetry": 0.72, "isotope": "49Ti", "quadrupole_coupling_size_MHz": 5.32, "highest_NQR_line_MHz": 1.08}, "Rh": {"Vzz_1e21_V_per_m2": 3.36, "asymmetry": 0.83}, "Pt1": {"Vzz_1e21_V_per_m2": -8.85, "asymmetry": 0.0, "Vzz_axis": "along c"}, "Pt2": {"Vzz_1e21_V_per_m2": 10.7, "asymmetry": 0.78, "Vzz_axis": "at right angles to c"}}}, "structure": {"cell": {"a": 9.931, "c": 3.909}, "sites": [["Ti", "8h", 0.1306, 0.2419, 0], ["Rh", "8h", 0.0907, 0.6175, 0], ["Pt", "2a", 0, 0, 0], ["Pt", "8h", 0.3083, 0.4433, 0]], "relaxed_in": "r²SCAN", "starting_structure": "a calculated one from the Alexandria database"}, "ground_state": {"method": "r²SCAN", "program": "dft", "energy_above_hull_meV_per_atom": 70, "magnetic_order": "none"}, "notes_on_the_results": {"notes": ["By Löwdin's projections in the DFT code, Pt1's d orbitals hold 8.96 electrons, and dxy + dx²−y² − (dxz + dyz)/2 − dz² is 0.00, with z along the axis of Vzz; Pt2's d orbitals hold 8.94 electrons, and dxy + dx²−y² − (dxz + dyz)/2 − dz² is −0.03, with z along the axis of Vzz. These counts move charge from anions to cations, so they compare only between sites with like neighbours, and to about 0.03 electron. A positive imbalance makes Vzz more positive, but uneven p orbitals, which aren't counted, often outweigh it.", "The gradient at Pt1 and Pt2 is what is left of large parts that cancel.", "At Ti and Rh, a coarser mesh of k-points may change the gradient by up to a quarter, or by 0.04 × 10²¹ V/m² where it is small.", "We haven't compared a gradient at Pt1 and Pt2 with measurement, so the known error doesn't cover it.", "Where the asymmetry is near 1, Vzz's sign and axis say little."]}, "run_times": {"this_property": ["r²SCAN single point with electric field gradients (13 atoms, 1,029 k-points): 57 s on 4 vCPUs (Intel Xeon).", "r²SCAN single point with electric field gradients on a coarser k-mesh as a check (13 atoms, 648 k-points): 92 s on 4 vCPUs (Intel Xeon).", "r²SCAN single point (13 atoms, 648 k-points): 23 s on 16 vCPUs (Intel Xeon).", "Together these used 16 vCPU-minutes."]}}